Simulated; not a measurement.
{"formula": "KLi2AcBi2", "space_group": "P-3m1", "property": "band gap", "method": {"name": "HSE06, without phonons or spin–orbit coupling, but for the values that name the coupling", "program": "dft", "known_error": "In our tests on 56 compounds of Tl, Pb or Bi, HSE06 without spin–orbit coupling missed the measured gap by 0.5 eV on average, and was usually too wide."}, "notes": ["The change that spin–orbit coupling makes to the gap is from HSE06 made self-consistent with it.", "The gap with the coupling is the one to compare with measurement.", "In our tests on 16 gaps under 4 eV, HSE06 with the coupling was 0.2 eV narrower than measured on average, and it can be 1 eV narrower in an ionic crystal."], "values": {"band_gap_eV": 1.05, "gap_type": "indirect", "valence_top_at": "Γ", "conduction_bottom_at": "L", "least_direct_gap_eV": 1.39, "least_direct_gap_at": "Γ", "band_gap_with_spin_orbit_eV": 0.43, "least_direct_gap_with_spin_orbit_eV": 0.76}, "structure": {"cell": {"a": 4.893, "c": 9.051}, "sites": [["K", "1a", 0, 0, 0], ["Li", "2d", "1/3", "2/3", 0.237], ["Ac", "1b", 0, 0, 0.5], ["Bi", "2d", "1/3", "2/3", 0.7263]], "relaxed_in": "r²SCAN+rVV10", "starting_structure": "a calculated one from the Alexandria database"}, "ground_state": {"method": "r²SCAN+rVV10", "program": "dft", "energy_above_hull_meV_per_atom": 0, "band_gap_eV": 0.92, "band_gap_with_spin_orbit_eV": 0.37, "magnetic_order": "none"}, "run_times": {"this_property": ["HSE06 single point with band energies, 2 runs (6 atoms): 22 s (36 k-points, bands at 1 k-point) and 52 s (108 k-points, bands at 3 k-points) on 16 vCPUs.", "HSE06+SOC single point with band energies (6 atoms, 36 k-points, bands at 1 k-point): 4.3 min on 32 vCPUs (Intel Xeon).", "Together these used 2.6 vCPU-hours."]}}